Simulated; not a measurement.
{"formula": "In3SbSe6", "space_group": "P2_1/m", "property": "spin–orbit splittings at the band edges", "method": {"name": "r²SCAN with spin–orbit coupling", "program": "dft", "known_error": "In our tests on 11 semiconductors with no atom heavier than tellurium, r²SCAN's split-off energies were typically 5% under the measured ones (in Carrier and Wei, arXiv:cond-mat/0403409), while its gaps are usually too narrow, and its spin splittings have had only one test against measurement (Sakano et al., arXiv:1205.3005)."}, "notes": ["The bands, and so the gap, were made self-consistent with spin–orbit coupling, with no atom moved.", "The crystal has an inversion, which with time reversal keeps every level twofold, so no band's spins are split.", "Coordinates of k are in the reciprocal axes of the conventional cell.", "The remaining notes are on the crystal's structure and ground state.", "Without spin–orbit coupling, a narrow gap in r²SCAN+rVV10 of a compound of Sb, Te, Hg or Tl can be too wide as well as too narrow."], "caution": "The crystal's structure or ground state is in some doubt; see the notes after the results.", "structure": {"cell": {"a": 11.58, "b": 3.947, "c": 12.878, "beta": 118.8}, "sites": [["In", "2e", 0.0666, 0.25, 0.3834], ["In", "2e", 0.2673, 0.25, 0.0463], ["In", "2e", 0.6424, 0.25, 0.6897], ["Sb", "2e", 0.2742, 0.25, 0.763], ["Se", "2e", 0.0497, 0.25, 0.7762], ["Se", "2e", 0.3163, 0.25, 0.4353], ["Se", "2e", 0.4863, 0.25, 0.2578], ["Se", "2e", 0.6419, 0.25, 0.0564], ["Se", "2e", 0.8538, 0.25, 0.9033], ["Se", "2e", 0.8538, 0.25, 0.4183]], "relaxed_in": "r²SCAN+rVV10", "starting_structure": "a calculated one from the Alexandria database"}, "values": {"r²SCAN_gap_without_the_coupling_eV": 0.79, "r²SCAN_gap_with_the_coupling_eV": 0.77, "valence_top_at": "near k = (0.13, 0.19, −0.13)", "conduction_bottom_at": "near k = (0, 0.46, 0.5)", "valence_spin_splitting_meV": 0, "valence_spin_splitting_coefficient_α_eV_Å": 0, "conduction_spin_splitting_meV": 0, "conduction_spin_splitting_coefficient_α_eV_Å": 0}, "ground_state": {"method": "r²SCAN+rVV10", "program": "dft", "energy_above_hull_meV_per_atom": 50, "magnetic_order": "none"}, "notes_on_the_results": {"notes": ["Without the coupling, neither edge is a threefold level that lies clear of the other bands, so no split-off energy is given.", "The remaining notes are on the crystal's structure and ground state.", "The crystal's relaxation moved far from the starting structure."]}, "run_times": {"this_property": ["r²SCAN single point (20 atoms, 18 k-points): 20 s on 4 vCPUs (AMD EPYC).", "r²SCAN single point (20 atoms, 84 k-points): 17 s on 16 vCPUs (AMD EPYC).", "r²SCAN single point with band energies, 3 runs (20 atoms, 48 k-points): from 26 s (bands at 56 k-points) to 39 s (bands at 100 k-points) on 16 vCPUs (AMD EPYC), summing to 93 s.", "r²SCAN+SOC single point with band energies (20 atoms, 40 k-points, with a search for the band edges over many further k-points): 49 s on 16 vCPUs (AMD EPYC).", "Together these used 44 vCPU-minutes."]}}